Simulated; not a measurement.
{"formula": "ScZr2N3", "space_group": "P-3m1", "property": "surface energy and work function", "of": {"face": "(1 0 -1 2)", "termination": "ScZr2N3, with ScZr2N3 at 2.28 Å beneath it as cut"}, "method": {"name": "r²SCAN on a slab", "program": "dft", "known_error": "In our r²SCAN tests, work functions were 0.2 eV too low on average and up to 0.7 (37 faces of 16 crystals), and five elements' mean surface energies within 21% of measurement; compounds' are untested."}, "notes": ["The surface stress is rough: in our test on one face of a metal, it went from 0.8 to 1.9 N/m with the mesh and the thickness.", "The slab is bare and stoichiometric. A learned potential (PET-OMat) chose its cut and starting positions, from which r²SCAN relaxed it. A reconstruction may have been missed, and no other thickness was tried."], "structure": {"cell": {"a": 3.22, "c": 7.901}, "sites": [["Sc", "1a", 0, 0, 0], ["Zr", "2d", "1/3", "2/3", 0.3326], ["N", "1b", 0, 0, 0.5], ["N", "2d", "1/3", "2/3", 0.8352]], "relaxed_in": "r²SCAN", "starting_structure": "a calculated one from the Open Quantum Materials Database", "slab": {"atoms": 30, "thickness_A": 11.4, "surface_cell": {"a": 3.22, "b": 9.67, "gamma": 90.0}}}, "values": {"surface_energy_J_per_m2": 1.55, "work_function_eV": 2.02, "tensile_surface_stress_averaged_over_directions_N_per_m": 3.3, "outer_atoms_move_out_from_slab_middle_A": {"N": 0.01, "Zr": -0.11, "Sc": -0.09}}, "ground_state": {"method": "r²SCAN", "program": "dft", "energy_above_hull_meV_per_atom": 12, "magnetic_order": "none"}, "notes_on_the_results": {"notes": ["The cut breaks 19.3 Zr–Zr (3.22 to 3.23 Å), 12.8 Sc–Zr (3.22 Å), 12.8 Zr–N (2.28 Å), 6.4 Sc–N (2.27 Å) and 6.4 Sc–Sc (3.22 Å) bonds per nm², for the two new faces together.", "The remaining notes are on the crystal's structure and ground state.", "Another structure of this formula, one from Alexandria in space group Immm, lies 10 meV per atom below the crystal."]}, "run_times": {"this_property": ["The learned potential PET-OMat, first guess at the structure, which DFT may not use (6 atoms): 9 s on 4 vCPUs (Intel Xeon).", "The learned potential PET-OMat, screening and relaxations of candidate slabs, 3 runs (at most 112 atoms): from 30 s (1 face) to 2.1 min (14 faces) on 16 vCPUs, summing to 3.3 min.", "r²SCAN relaxation in a fixed cell, 6 runs (cell with vacuum): from 10 s (12 atoms, 144 k-points, 6 steps) to 3.2 min (30 atoms, 60 k-points, 7 steps) on 16 vCPUs, summing to 6.4 min.", "r²SCAN single point, 7 runs: from 24 s (30 atoms, 102 k-points, cell with vacuum) to 2.1 min (30 atoms, 119 k-points, cell with vacuum) on 16 vCPUs, summing to 6.4 min.", "r²SCAN single point, 4 runs: from 18 s (6 atoms, 2,601 k-points) to 1.7 min (6 atoms, 2,975 k-points) on 4 vCPUs (Intel Xeon), summing to 4.2 min.", "Together these used 4.6 vCPU-hours.", "These runs were for 6 cuts of its faces together."]}}